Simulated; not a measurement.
{"formula": "RbNa8Ga3P6", "space_group": "Pnma", "property": "orbital make-up of the electronic states", "method": {"name": "r²SCAN, with Löwdin's projections of the states", "program": "our DFT code", "known_error": "In our tests on 61 crystals, our DFT code and VASP agreed within 0.05 eV on a centre and 1 point on a share nine times in ten, but another choice of orbitals often changes a share by 10 to 60% of itself, and typically moves a centre by 0.1 eV, or by 0.3 for an early metal's d and 0.7 for a metal's p."}, "notes": ["Our DFT code projects the states on free atoms' orbitals, made orthogonal by Löwdin's method, and our own script averages over energy, so counts and shares are approximate.", "A shell's centre is the mean energy of the middle 80% of its filled states, over all its element's atoms, and its marks are the means around their 10% and 90% points. Its count includes its share of the bonds, so a formally empty shell has one too.", "Energies are from the valence-band top, and states are counted down to −17 eV. A shell may have gaps between its marks, so its centre is a mean and needn't be a level. Weight in a distant band can pull a mark far out, and the centre too.", "The shares of the highest filled and the lowest empty state are means over any states that are degenerate with them. Those within 0.3 eV can differ, since a flatter band nearby can outweigh that state.", "The rest of the states lies in shells that aren't named, such as most elements' outer s, or in no orbital, as between the atoms. Most metals' empty p shells aren't projected on, so their neighbours' counts and shares take in part of that weight.", "These states are calculated without spin–orbit coupling, which would split Rb 4p.", "The remaining notes are on the crystal's structure and ground state.", "The gap in r²SCAN is typically 20 to 30% too narrow, by our tests."], "values": {"filled_shells": {"Rb 4p": {"electrons_per_atom": 6.0, "centre_eV": -11.47, "lower_mark_eV": -11.6, "upper_mark_eV": -11.1}, "Ga 4s": {"electrons_per_atom": 1.1, "centre_eV": -7.32, "lower_mark_eV": -11.0, "upper_mark_eV": -3.8}, "Ga 4p": {"electrons_per_atom": 2.1, "centre_eV": null, "lower_mark_eV": null, "upper_mark_eV": -1.3}, "P 3p": {"electrons_per_atom": 4.3, "centre_eV": -1.65, "lower_mark_eV": -4.4, "upper_mark_eV": -0.4}}, "shares_within_0.3_eV_of_the_valence_band_top_percent": {"P 3p": 93, "Ga 4p": 2, "the rest": 5}, "shares_within_0.3_eV_of_the_conduction_band_bottom_percent": {"Ga 4p": 55, "P 3p": 28, "the rest": 16}, "shares_of_the_highest_filled_state_percent": {"P 3p": 96, "Ga 4p": 1, "the rest": 2}, "shares_of_the_lowest_empty_state_percent": {"Ga 4p": 58, "P 3p": 23, "the rest": 19}}, "structure": {"cell": {"a": 22.242, "b": 4.661, "c": 16.337}, "sites": [["Rb", "4c", 0.0005, 0.25, 0.1921], ["Na", "4c", 0.0404, 0.25, 0.4433], ["Na", "4c", 0.0521, 0.25, 0.9676], ["Na", "4c", 0.0568, 0.25, 0.6492], ["Na", "4c", 0.1807, 0.25, 0.079], ["Na", "4c", 0.1811, 0.25, 0.3075], ["Na", "4c", 0.1915, 0.25, 0.5424], ["Na", "4c", 0.3366, 0.25, 0.2006], ["Na", "4c", 0.3398, 0.25, 0.4192], ["Ga", "4c", 0.2163, 0.25, 0.8092], ["Ga", "4c", 0.3643, 0.25, 0.931], ["Ga", "4c", 0.3727, 0.25, 0.6905], ["P", "4c", 0.1158, 0.25, 0.8081], ["P", "4c", 0.2613, 0.25, 0.9357], ["P", "4c", 0.2681, 0.25, 0.6868], ["P", "4c", 0.4102, 0.25, 0.054], ["P", "4c", 0.4165, 0.25, 0.566], ["P", "4c", 0.4235, 0.25, 0.8154]], "relaxed_in": "r²SCAN", "starting_structure": "a measured one from the Crystallography Open Database"}, "ground_state": {"method": "r²SCAN", "program": "our DFT code", "energy_above_hull_meV_per_atom": 0, "magnetic_order": "none"}, "notes_on_the_results": {"notes": ["Part of Ga 4p lies far down, among the s bands, which pull its lower mark down to −9.8 eV, and can pull its centre too, which comes out at −4.23 eV, so neither is given as a value.", "The highest energy at which Rb 4p holds most of the states is −11.32 eV, and the next band begins 0.15 eV above that."]}, "run_times": {"this_property": ["Our DFT code, r²SCAN single point with density of states (72 atoms, 54 k-points, 144-point k-mesh for the density of states): 9.0 min on 16 vCPUs (AMD EPYC)."]}}